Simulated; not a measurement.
{"formula": "Ta3MoFe2", "space_group": "P4/mmm", "property": "optical response and colour of a metal", "method": {"name": "r²SCAN", "program": "dft", "known_error": "In our tests on 21 metals, its reflectance near 633 nm missed the measured one by 4 percentage points in the median, but by 19 to 28 in copper, TiN and AuAl₂, and in an earlier test by 38 in VN."}, "notes": ["The spectrum is that of independent particles, without local fields or spin–orbit coupling. The free electrons' damping isn't calculated, but taken as 0.1 eV. The transitions between bands are smeared by 0.1 eV, and their lifetimes, which would smooth peaks and dips, are left out.", "A reflectance is a flat surface's at normal incidence, and the colour is that of its mirror reflection in daylight. They and ε are means over polarisations. The film is free-standing and has that mean ε, and the sunlight is AM1.5G. The sphere is far smaller than the wavelength, and a value for a range is a mean over photon energy.", "These are the figures of the magnetic order that is given, and can change much with that order. The plasma energy and colour can be far off if the moments are false.", "The lowest plasmon is taken as the first energy at which ε₁ rises through zero with an ε₂ under 2, or under 5 if that zero is sharp. The strongest peak of energy loss can lie far higher. Over 8 eV ε₁ often grazes zero, so the plasmon can be many eV wide, and another zero could have counted. Its energy hasn't been tested against measurement.", "The remaining notes are on the crystal's structure and ground state.", "r²SCAN puts the magnetic metals Cr, Fe and Co too low in energy beside many of their compounds, so one that has been made can seem unstable, most of all where that element is among its competing phases.", "r²SCAN can give a metal moments that are too large, or that the real one lacks, and can choose the wrong order."], "values": {"unscreened_plasma_energy_of_free_electrons_eV": 3.62, "least_unscreened_plasma_energy_over_polarisations_eV": 2.52, "polarisation_of_plasmon_and_onset": "across c", "lowest_plasmon_eV": 21.9, "interband_onset_eV": null, "reflectance_percent": {"450 nm": 57, "550 nm": 61, "633 nm": 59, "650 nm": 60}, "permittivity_at_633_nm": {"ε1": 5.2, "ε2": 33}, "interband_ε2": {"0.5 eV": 85, "0.75 eV": 56, "1 eV": 36, "1.25 eV": 32, "1.5 eV": 34, "2 eV": 33, "3 eV": 19, "5 eV": 16}, "colour_CIELAB": {"L*": 82, "a*": -2, "b*": 3, "C*": 4}, "sunlight_absorbed_by_an_opaque_piece_percent": 39, "daylight_through_a_10_nm_film_percent": 13, "width_of_hyperbolic_range_eV": 0.0, "absorption_of_a_small_sphere_in_water_um2_per_um3": {"400 to 700 nm": 10, "700 to 1350 nm": 3.7}, "mean_interband_ε2_from_800_to_2500_nm": 44}, "structure": {"cell": {"a": 3.142, "c": 9.206}, "sites": [["Ta", "1a", 0, 0, 0], ["Ta", "2g", 0, 0, 0.327], ["Mo", "1d", 0.5, 0.5, 0.5], ["Fe", "2h", 0.5, 0.5, 0.1588]], "relaxed_in": "r²SCAN", "starting_structure": "a calculated one from the Alexandria database"}, "ground_state": {"method": "r²SCAN", "program": "dft", "energy_above_hull_meV_per_atom": 59, "magnetic_order": "antiferromagnetic"}, "notes_on_the_results": {"notes": ["The free electrons' plasma energy is 3.62 eV (4.1 across c and 2.5 along c). The plasmon is given for light polarised across c, where the crystal conducts best. That polarisation's ε₁ first rises through zero at 1.04 eV, but with an ε₂ of 32 that is too damped to count as a plasmon. The lowest zero that is sharp, or has little loss, is the plasmon at 21.90 eV.", "For light polarised across c, the ε₂ of the transitions between bands is already over 1 at 0.3 eV, the lowest energy that is looked at, so no onset is given. A clear window, in which it stays under 1 just above the plasmon, is looked for only where the plasmon lies under 5 eV.", "The absorption of a small sphere of it in water has no strong, clear peak between 0.5 and 5 eV, but rises to 33 μm² per μm³ by 5 eV. The sphere's plasmon needs ε₁ near −3.5 and a small ε₂.", "From 3.43 eV to 4.06 eV, ε₁ is negative for one polarisation and positive for another, and that is the widest of several such stretches. But to count as hyperbolic it has to be larger in size than ε₂ in both, and no such range is 0.05 eV wide. Within that stretch it comes nearest at 3.64 eV, where ε is 1.6 + 17i across c and −1.1 + 18i along c."]}, "run_times": {"this_property": ["r²SCAN single point with independent-particle optics (12 atoms, 484 k-points, 242-point k-mesh for the optics, 203 bands, k·p interpolation between the k-points, spin-polarised): 1.7 min on 16 vCPUs (AMD EPYC)."]}}